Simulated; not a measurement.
{"formula": "KFeCl2F", "space_group": "P4/mmm", "property": "magnetic ground state among collinear orders", "method": {"name": "r²SCAN+U (U = 2.5 eV on Fe)", "program": "dft", "known_error": "On oxides and halides with a U in our tests, it told rightly whether a magnet has a net moment or is an antiferromagnet in 158 of 184, missed measured ordered moments by 0.3 μB on average, and gave an order to 10 of 11 that really have none. Its competing phases and elements may have used any of our builds. Put on one zero, their energies agreed within 0.13 meV per atom in nine of ten, but about one magnetic run in fifty ended in another state."}, "notes": ["The moments are spins alone, and a site's is that within a sphere whose radius is about 0.4 of its atom's shortest bond.", "In our tests on five chlorides and bromides, the gap in r²SCAN with a U was up to 1.5 eV too narrow. We have tested no fluoride, whose gap may be several eV too narrow."], "caution": "Some of these results are doubtful; see the notes after them.", "structure": {"cell": {"a": 5.097, "c": 3.967}, "sites": [["K", "1a", 0, 0, 0], ["Fe", "1d", 0.5, 0.5, 0.5], ["Cl", "2e", 0, 0.5, 0.5], ["F", "1c", 0.5, 0.5, 0]], "relaxed_in": "r²SCAN+U (U = 2.5 eV on Fe)", "starting_structure": "a calculated one from the Alexandria database"}, "values": {"magnetic_order": "antiferromagnetic", "kind_of_order_is_decided_in_this_method": true, "net_moment_μB_per_formula_unit": 0.0, "site_moments_μB": {"Fe": [3.38, -3.38]}, "list_of_orders": [{"order": "the ground state's order (spins opposed in all of the Fe–Fe pairs at 3.97 Å and all at 5.10 Å)", "energy_meV_per_magnetic_atom": -55}, {"order": "spins opposed in all of the Fe–Fe pairs at 3.97 Å and half at 5.10 Å", "energy_meV_per_magnetic_atom": -39}, {"order": "spins opposed in none of the Fe–Fe pairs at 3.97 Å and all at 5.10 Å", "energy_meV_per_magnetic_atom": -38}, {"order": "spins opposed in all of the Fe–Fe pairs at 3.97 Å and none at 5.10 Å", "energy_meV_per_magnetic_atom": -20}, {"order": "parallel spins", "energy_meV_per_magnetic_atom": 0}]}, "ground_state": {"method": "r²SCAN+U", "program": "dft", "energy_above_hull_meV_per_atom": 0}, "notes_on_the_results": {"notes": ["By their coarse meshes of k-points, the list's energies can be several meV off.", "Spins are opposed in all of the Fe–Fe pairs at 3.97 Å and in all at 5.10 Å. The spins form alternating (111) layers, 2.7 Å apart. The pairs that Cl or F bridges at over 140° are Fe–F–Fe at 3.97 Å (180°), all opposed; and Fe–Cl–Fe at 5.10 Å (180°), all opposed.", "This is the lowest state found from seven collinear starts. The list's distances and energies, per Fe, are from rougher runs with fewer k-points, on the structure relaxed from parallel spins. With the full k-points, and relaxed only where that promised a gain, this state lies 55 meV per Fe below parallel spins. Relaxing this order promised next to no gain, so its structure is the one to which the parallel start relaxed. The list leaves out further states, from −20 up.", "The electrons with a U may settle in several states, and this is the lowest that a search found in this cell."]}}